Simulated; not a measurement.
{"material": "Fd-3m ZnGa₂O₄(100) on P-6m2 WC(10-10)", "what": "A dielectric film's permittivity, and the inverse capacitance of its ideal interface, calculated in r²SCAN+rVV10", "check_against_measurements": "The interface capacitance from this method failed its check against measurements, so it is only an ideal, abrupt interface's and shouldn't be taken for a real device's. On six measured capacitors it did worse than guessing, being about 60 m²/F too low for two of amorphous Al₂O₃, for which sapphire stood in, and from 7 too low to 9 too high for the others. The permittivities were far better than guessing, but also missed the bars that were set beforehand: the static one through a few crystals with soft modes, and the electronic one narrowly.", "cell": {"method": "Both lattices are from r²SCAN+rVV10 in VASP, and the electrode is strained to fit the film. This is the pair's smallest fit, whose faces needn't be those that would grow. The learned potential PET-MAD, with D3's dispersion, relaxed 32 placings and chose the endings and how the two lie. r²SCAN+rVV10 in our DFT code then relaxed the stack to 0.01 eV/Å, within any symmetry that it nearly had, and with the electrode's last 3 Å held where that potential left it. The DFT runs have no spin. It wasn't searched for unstable modes, and nothing tests whether the two would react.", "film": {"bulk_lattice_lengths_A": [8.322, 8.322, 8.322], "atoms": 77, "thickness_between_outer_atoms_A": 23.1, "plane_at_the_interface_before_relaxing": "2 O and 1 Ga"}, "electrode": {"bulk_lattice_lengths_A": [2.905, 2.905, 2.833], "atoms": 32, "thickness_between_outer_atoms_A": 8.1, "plane_at_the_interface_before_relaxing": "4 C", "strain_in_the_plane": "+3.9% and +1.3%"}, "shortest_distance_across": "1.43 Å, from the electrode's C to the film's O"}, "with_frozen_ions": {"method": "r²SCAN+rVV10, with electrons and then holes drawn in by a charged sheet over the film. The ions are frozen.", "program": "our DFT code", "no_value": "The gate changed the filling of the film's own levels by more than our limit, which is 2% of the added carriers, with both electrons and holes. That says nothing of a real stack's leakage, since this functional's gaps are too narrow and the levels may belong to the film's cut faces."}, "bulk_crystal": {"method": "The dielectric response of the film's bulk crystal in r²SCAN+rVV10, along the film's normal, at 0 K and in a fixed cell", "program": "our DFT code", "known_error": "Against measurements, the electronic value was 5% too high on average (41 crystals). The static one was a median of 5% off (43), but up to 60% too high where a mode is soft, and over three times too high in rutile.", "pressure_at_this_lattice_GPa": -1.0, "static_permittivity": 10.5, "electronic_permittivity": 3.87}, "structure": {"about": "As relaxed above. The first 77 atoms are the film's.", "cell_in_the_plane_A": [[5.885, 0.0], [0.0, 5.885]], "symbols": "O Ga O Zn O O Ga Ga O O Zn O O Ga Ga O O Zn O O Ga Ga O O Zn O O Ga Ga O O Zn O O Ga Ga O O Zn O O Ga Ga O O Zn O O Ga Ga O O Zn O O Ga Ga O O Zn O O Ga Ga O O Zn O O Ga Ga O O Zn O Ga O W C W C W C W C W C W C W C W C W C W C W C W C W C W C W C W C", "positions_A": "4.18 0.46 38.47; 2.82 1.42 38.03; 1.45 2.49 38.10; 5.26 0.13 37.00; 2.85 4.29 36.15; 2.94 1.66 36.09; 1.36 3.06 36.29; 4.24 3.07 35.84; 5.72 1.75 35.95; 5.75 4.39 36.06; 2.88 5.88 35.01; 4.50 3.07 33.96; 1.26 3.06 34.13; -0.01 4.52 33.98; -0.02 1.59 33.99; 1.29 5.99 33.90; 4.52 5.98 33.90; 2.82 3.05 32.94; -0.04 1.44 32.00; -0.03 4.66 31.99; 4.37 0.10 31.92; 1.42 0.11 31.89; 2.89 4.66 31.81; 2.89 1.44 31.82; -0.05 3.05 30.87; 1.56 0.11 29.92; 4.23 0.11 29.93; 2.90 1.58 29.83; 2.90 4.52 29.83; 4.23 3.05 29.74; 1.56 3.05 29.74; -0.05 0.11 28.80; 2.90 4.39 27.85; 2.90 1.72 27.85; 1.43 3.05 27.76; 4.37 3.05 27.76; -0.05 1.72 27.67; -0.05 4.39 27.67; 2.90 0.11 26.73; 4.51 3.05 25.78; 1.29 3.05 25.78; -0.05 4.52 25.69; -0.05 1.58 25.69; 1.29 0.11 25.60; 4.51 0.11 25.59; 2.90 3.05 24.65; -0.04 1.44 23.71; -0.04 4.66 23.71; 4.37 0.11 23.61; 1.43 0.11 23.62; 2.90 4.66 23.53; 2.90 1.44 23.52; -0.03 3.05 22.57; 1.56 0.11 21.64; 4.23 0.11 21.63; 2.89 1.58 21.54; 2.89 4.52 21.55; 4.23 3.06 21.46; 1.57 3.05 21.44; -0.04 5.96 20.51; 2.91 4.39 19.55; 2.91 1.73 19.56; 1.45 3.06 19.42; 4.37 3.07 19.50; -0.04 1.73 19.43; -0.03 4.36 19.37; 3.02 0.12 18.44; 4.47 3.02 17.48; 1.27 3.00 17.39; 5.80 4.46 17.36; 5.76 1.53 17.53; 1.29 5.98 17.41; 4.61 5.95 17.35; 3.10 3.30 16.07; 5.85 4.45 15.34; 1.52 0.22 15.60; 3.05 1.39 15.40; 0.49 5.35 6.00; 4.90 3.88 6.67; 4.91 5.36 8.37; 0.49 3.88 9.20; 0.48 5.35 10.86; 4.90 3.89 11.70; 4.93 5.35 13.39; 0.48 3.95 14.10; 3.43 5.35 6.00; 1.96 3.88 6.67; 1.96 5.36 8.37; 3.44 3.88 9.20; 3.44 5.36 10.86; 1.96 3.86 11.67; 1.99 5.35 13.27; 3.44 3.86 14.09; 0.49 2.41 6.00; 4.90 0.94 6.67; 4.91 2.41 8.37; 0.49 0.94 9.20; 0.48 2.41 10.86; 4.90 0.94 11.71; 4.92 2.43 13.35; 0.50 0.99 14.06; 3.43 2.41 6.00; 1.96 0.94 6.67; 1.96 2.41 8.37; 3.43 0.94 9.20; 3.43 2.41 10.86; 1.96 0.95 11.66; 1.98 2.43 13.34; 3.42 1.00 14.07"}, "run_times": ["structure search with the learned potential PET-MAD and D3 (109 atoms): 351 s on 16 vCPUs (AMD EPYC).", "r²SCAN+rVV10 relaxation of the stack in our DFT code (109 atoms): 512 s on 16 vCPUs (AMD EPYC).", "r²SCAN+rVV10 gating of the stack with frozen ions in our DFT code, 2 runs (109 atoms): 687 to 699 s each on 16 vCPUs (AMD EPYC).", "r²SCAN+rVV10 dielectric response of the bulk crystal in our DFT code (14 atoms): 44 s on 16 vCPUs (AMD EPYC)."]}